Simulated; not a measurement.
{"formula": "CoSb2", "space_group": "P2_1/c", "property": "electric field gradients and quadrupole couplings", "method": {"name": "r²SCAN", "program": "dft", "known_error": "In our tests on 74 crystals, 83 quadrupole couplings of various elements lay typically 10% from the measured ones, and within 25% four times in five, though small ones can be far off."}, "notes": ["The gradients are for atoms at rest. Vzz is the tensor's principal value of largest size. A coupling is the size of eQVzz/h, for the isotope's tabulated quadrupole moment Q (Stone, IAEA, INDC(NDS)-0833, 2021). A site's number counts its element's sites in the structure's order.", "Spin–orbit coupling is left out, which can move the gradients at and beside Sb. In our tests it moved some heavy elements' by next to nothing, and Bi's in Bi₂Se₃ by over half.", "The remaining notes are on the crystal's structure and ground state.", "r²SCAN puts the magnetic metals Cr, Fe and Co too low in energy beside many of their compounds, so one that has been made can seem unstable, most of all where that element is among its competing phases."], "caution": "Some of these results are doubtful; see the notes after them.", "values": {"sites": {"Co": {"Vzz_1e21_V_per_m2": -2.92, "asymmetry": 0.81, "isotope": "59Co", "quadrupole_coupling_size_MHz": 29.6, "highest_NQR_line_MHz": 5.91}, "Sb1": {"Vzz_1e21_V_per_m2": -22.6, "asymmetry": 0.5, "Vzz_axis": "at 38° to its shortest bond (to Co)", "isotope": "121Sb", "quadrupole_coupling_size_MHz": 297, "highest_NQR_line_MHz": 85.2}, "Sb2": {"Vzz_1e21_V_per_m2": -14.4, "asymmetry": 0.28, "Vzz_axis": "towards a neighbouring Co", "isotope": "121Sb", "quadrupole_coupling_size_MHz": 188, "highest_NQR_line_MHz": 55.7}}}, "structure": {"cell": {"a": 6.491, "b": 6.38, "c": 6.527, "beta": 116.97}, "sites": [["Co", "4e", 0.2307, 0, 0.2195], ["Sb", "4e", 0.1514, 0.6429, 0.3344], ["Sb", "4e", 0.3526, 0.1393, 0.6313]], "relaxed_in": "r²SCAN", "starting_structure": "a calculated one from the Materials Project"}, "ground_state": {"method": "r²SCAN", "program": "dft", "energy_above_hull_meV_per_atom": 36, "magnetic_order": "none"}, "notes_on_the_results": {"notes": ["By Löwdin's projections, Sb1's p orbital along the axis of Vzz holds 1.24 electrons, and the two across it 1.04 each on average; Sb2's p orbital along the axis of Vzz holds 1.21 electrons, and the two across it 1.07 each on average. These counts move charge from anions to cations, so they compare only between sites with like neighbours, and to about 0.03 electron. In our tests such counts followed large changes of a gradient, but not always those of about 10%.", "At Co, a coarser mesh of k-points may change the gradient by up to a quarter, or by 0.04 × 10²¹ V/m² where it is small.", "Where the asymmetry is near 1, Vzz's sign and axis say little."]}, "run_times": {"this_property": ["r²SCAN single point with electric field gradients, 2 runs (12 atoms): 23 s (384 k-points) and 28 s (800 k-points) on 16 vCPUs.", "r²SCAN single point (12 atoms, 384 k-points): 23 s on 16 vCPUs (AMD EPYC).", "Together these used 20 vCPU-minutes."]}}